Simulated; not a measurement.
{"formula": "PbGaBrCl4", "space_group": "C2/m", "property": "band gap", "method": {"name": "HSE06, without phonons or spin–orbit coupling, but for the values that name the coupling", "program": "dft", "known_error": "In our tests on ten halides of Tl or Pb, HSE06 without spin–orbit coupling missed the measured gap by 0.3 eV on average, either way."}, "notes": ["HSE06's band edges were sought on its k-mesh, at points where the ground state's bands lie at or near their edges, and where its own levels pointed to a narrower gap. So a place that symmetry doesn't fix is usually taken from those bands, and is only rough.", "The change that spin–orbit coupling makes to the gap is from HSE06 made self-consistent with it.", "In our tests on five halides of Tl or Pb, HSE06's gap with the coupling was 0.4 to 1.0 eV narrower than the measured one.", "Coordinates of k are in the reciprocal axes of the conventional cell."], "values": {"band_gap_eV": 4.43, "gap_type": "indirect", "valence_top_at": "zone-boundary point k = (0.5, 0.5, −0.5)", "conduction_bottom_at": "near k = (0.01, 0.52, 0.5)", "least_direct_gap_eV": 4.47, "least_direct_gap_at": "near k = (0.01, 0.52, 0.5)", "band_gap_with_spin_orbit_eV": 3.96, "least_direct_gap_with_spin_orbit_eV": 4.0}, "structure": {"cell": {"a": 11.52, "b": 9.194, "c": 9.511, "beta": 112.37}, "sites": [["Pb", "4i", 0.0629, 0, 0.2388], ["Ga", "4i", 0.3556, 0, 0.6519], ["Br", "4i", 0.1734, 0, 0.0205], ["Cl", "4i", 0.1583, 0, 0.6242], ["Cl", "4i", 0.3439, 0, 0.4173], ["Cl", "8j", 0.0372, 0.3165, 0.2144]], "relaxed_in": "r²SCAN+rVV10", "starting_structure": "a calculated one from the Alexandria database"}, "ground_state": {"method": "r²SCAN+rVV10", "program": "dft", "energy_above_hull_meV_per_atom": 43, "band_gap_eV": 3.84, "band_gap_with_spin_orbit_eV": 3.41, "magnetic_order": "none"}, "notes_on_the_results": {"notes": ["At their nearest, the two edges' k-points lie 0.29 Å⁻¹ apart."]}, "run_times": {"this_property": ["HSE06 single point with band energies, 2 runs (14 atoms): 11 s (12 k-points, bands at 4 k-points) and 17 s (9 k-points, bands at 3 k-points) on 16 vCPUs.", "HSE06+SOC single point with band energies (14 atoms, 9 k-points, bands at 3 k-points): 82 s on 16 vCPUs (Intel Xeon).", "Together these used 29 vCPU-minutes."]}}